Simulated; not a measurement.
{"formula": "Cu4ZrS4", "space_group": "I-42m", "property": "spin–orbit splittings at the band edges", "method": {"name": "r²SCAN with spin–orbit coupling", "program": "dft", "known_error": "In our tests on 11 semiconductors with no atom heavier than tellurium, r²SCAN's split-off energies were typically 5% under the measured ones (in Carrier and Wei, arXiv:cond-mat/0403409), while its gaps are usually too narrow, and its spin splittings have had only one test against measurement (Sakano et al., arXiv:1205.3005)."}, "notes": ["The bands, and so the gap, were made self-consistent with spin–orbit coupling, with no atom moved.", "Coordinates of k are in the reciprocal axes of the conventional cell.", "The remaining notes are on the crystal's structure and ground state.", "r²SCAN puts Cu's and Ag's filled d levels too high, so such a compound's gap is typically 0.6 to 1.1 eV too narrow, and can close."], "structure": {"cell": {"a": 5.545, "c": 10.742}, "sites": [["Cu", "4c", 0, 0.5, 0], ["Cu", "4e", 0, 0, 0.2608], ["Zr", "2a", 0, 0, 0], ["S", "8i", 0.2486, 0.2486, 0.3719]], "relaxed_in": "r²SCAN", "starting_structure": "a calculated one, made by putting other elements into a structure from the Materials Project or the Crystallography Open Database and relaxing it with the learned potential PET-OMat"}, "values": {"r²SCAN_gap_without_the_coupling_eV": 1.92, "r²SCAN_gap_with_the_coupling_eV": 1.86, "valence_top_at": "near k = (0.04, 0, 0)", "conduction_bottom_at": "zone-boundary point k = (0, 0, 1)", "valence_spin_splitting_meV": 20, "valence_spin_splitting_coefficient_α_eV_Å": 0.2, "conduction_spin_splitting_meV": 0, "conduction_spin_splitting_coefficient_α_eV_Å": "under 0.05"}, "ground_state": {"method": "r²SCAN", "program": "dft", "energy_above_hull_meV_per_atom": 59, "magnetic_order": "none"}, "notes_on_the_results": {"notes": ["Without the coupling, neither edge is a threefold level that lies clear of the other bands, so no split-off energy is given.", "Spins at the valence edge: the band's two branches lie 20 meV apart. The edge lies 0.047 Å⁻¹ from Γ, where time reversal makes them meet, and 4.3 meV higher than the band there. Near Γ they part by 2αk, with a linear coefficient α of 0.20 eV Å across [0 0 1] and next to nothing along it. The spins turn the opposite way to k as k goes round the point, in Dresselhaus's pattern. Their component along any one axis makes up at most 50% of their squared length, with each direction of k weighted by its splitting squared. Rashba's pattern makes up 0% of the spins' squared length, with the same weights.", "Spins at the conduction edge: the band's two branches lie within 1 meV of each other. Near the zone-boundary point k = (0, 0, 1) they have no splitting that is linear in k, or one with a coefficient under 0.05 eV Å. The fit gives about 0.047, which is too small to be resolved here."]}, "run_times": {"this_property": ["r²SCAN+SOC single point with band energies (9 atoms, 75 k-points, with a search for the band edges over many further k-points): 21 s on 16 vCPUs (AMD EPYC)."]}}